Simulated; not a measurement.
{"formula": "InSbO4", "space_group": "P2_1/c", "property": "large polarons", "method": {"name": "r²SCAN, by Fröhlich's model and Feynman's solution of it, from the band masses, the Born charges and the vibrations at Γ", "program": "dft", "known_error": "In our tests on six simple semiconductors and halides, the electrons' coupling lay within 20% of the value that follows from measurements in five (listed by Devreese, arXiv:cond-mat/0004497) and was half of it in CuCl (whose measured phonon we took from memory), and holes, edges of d or f bands and compounds of Pb, Bi or Po weren't tested."}, "notes": ["Spin–orbit coupling is left out. Where an edge is made of the levels of In or Sb, other than s levels, it can change that carrier's mass severalfold, and the other values change with the mass.", "Masses are in electron masses, at the polar phonons' energy from each band edge, and α is the Fröhlich coupling. The model leaves out short-range forces, which can trap a carrier whatever its α.", "The remaining notes are on the crystal's structure and ground state.", "The gap of an oxide of Zn, Cd, In or tetravalent Sn in r²SCAN is often half the real one."], "caution": "Some of these results are doubtful; see the notes after them.", "values": {"electron_frohlich_coupling": 1.11, "electron_polaron_binding_meV": 75, "electron_polaron_mass_m_e": 0.29, "hole_frohlich_coupling": 2.97, "hole_polaron_binding_meV": 207, "hole_polaron_mass_m_e": 3.2, "mean_longitudinal_polar_phonon_meV": 67}, "structure": {"cell": {"a": 5.754, "b": 4.802, "c": 5.691, "beta": 111.22}, "sites": [["In", "2a", 0, 0, 0], ["Sb", "2d", 0.5, 0, 0.5], ["O", "4e", 0.1712, 0.1714, 0.3686], ["O", "4e", 0.3631, 0.7141, 0.6737]], "relaxed_in": "r²SCAN", "starting_structure": "a calculated one from the Alexandria database"}, "ground_state": {"method": "r²SCAN", "program": "dft", "energy_above_hull_meV_per_atom": 0, "magnetic_order": "none"}, "notes_on_the_results": {"notes": ["ε∞ is 4.16 and ε₀ is 11.8, and 1/ε∞ − 1/ε₀, as a mean over directions, is 0.155. The longitudinal polar modes that screen most lie between 39 and 94 meV.", "Electrons, at Γ: the conductivity mass is 0.24, and α uses ⟨√m⟩² = 0.24. Summed over the polar modes, α is 1.11, and with a mean phonon of 67 meV the length √(ħ/2mω) is 15.5 Å. The polaron is bound by 75.3 meV, and its mass is 0.29.", "Holes, at Γ: the conductivity mass is 1.6, and α uses ⟨√m⟩² = 1.7. Summed over the polar modes, α is 2.97, and with a mean phonon of 67 meV the length √(ħ/2mω) is 5.8 Å. The polaron is bound by 207 meV, and its mass is 3.2. So heavy a carrier, with so short a length, may really be a small polaron, which this model doesn't describe."]}, "run_times": {"this_property": ["r²SCAN DFPT Γ-point phonons, permittivity and Born charges with their ground state (12 atoms, 96 k-points, further k-points of its own for the field's response): 83 s on 16 vCPUs (AMD EPYC).", "r²SCAN single point with band energies (12 atoms, 64 k-points, bands at 105 k-points): 27 s on 4 vCPUs (Intel Xeon).", "Together these used 24 vCPU-minutes."]}}